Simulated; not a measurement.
{"formula": "VO(PO4)", "space_group": "P4/n", "property": "point defect", "of": {"defect": "S on O's site", "site": ["O", "2c", 0.25, 0.25, 0.7458]}, "method": {"name": "r²SCAN+rVV10 supercell at one k-point, searched from several starting structures in PBEsol, corrected for its size, and set against HSE06's band edges", "program": "VASP 6.6.1, with our DFT code for the band edges and the permittivity, and pydefect 0.10.1 for the correction", "known_error": "This sort of defect wasn't checked systematically, but donors' levels deeper than 0.1 eV were 0.4 eV from measured ones on average, and anion vacancies' 0.6 eV; formation energies were 0.5 eV off for Schottky and Frenkel pairs, nearly all in halides, and a like calculation of neutral oxygen vacancies was 0.8 eV off."}, "notes": ["Charges from +4 to −2 were calculated, in a supercell of 84 atoms whose images lie 9.7 Å apart. There, at one mean-value k-point, away from Γ, VASP relaxed 26 defect structures with PBEsol, and then, with r²SCAN+rVV10, the best at each charge that the defect held. A relaxation stops, often at its first step in the second functional, once it is predicted to gain under 4 meV more in the first or 8 meV in the second, and that gain is counted. One that runs out of steps may have up to 50 meV left. The size correction (after Kumagai and Oba) uses a static permittivity of 3.8 to 18.3 by axis. Of two sites it is on the one that is lowest at a charge of 0, by 0.67 eV in PBEsol. Its other charges were started only there, and on another site its levels may differ.", "The remaining notes are on the crystal's structure and ground state.", "The gap in r²SCAN+rVV10 is typically 20 to 30% too narrow, by our tests."], "caution": "Some of these results are doubtful; see the notes after them.", "structure": {"origin_choice": 2, "cell": {"a": 6.16, "c": 4.156}, "sites": [["V", "2c", 0.25, 0.25, 0.1235], ["P", "2a", 0.25, 0.75, 0], ["O", "2c", 0.25, 0.25, 0.7458], ["O", "8g", 0.0486, 0.7272, 0.7845]], "relaxed_in": "r²SCAN+rVV10", "starting_structure": "a calculated one from the Materials Project"}, "values": {"host_band_gap_eV": 3.1, "stable_charges": null, "transition_levels": [{"charges": "+4/+3", "above_valence_band_eV": null, "below_conduction_band_eV": null}, {"charges": "+3/0", "above_valence_band_eV": null, "below_conduction_band_eV": null}], "formation_energy_with_fermi_level_at_valence_band_top_eV": {"+4": -2.47, "+3": null, "+2": 0.42, "+1": 1.43, "0": 2.44}, "formation_energy_with_fermi_level_in_mid_gap_eV": 2.44, "growth_for_these_energies": {"favours_the_defect": "most", "chemical_potentials_from_elements_at_0_K_eV": {"S": -0.91, "O": -1.58}, "in_equilibrium_with": ["solid VP₂O₇ from Alexandria", "solid V₄O₅(PO₄)₂ from the Materials Project", "solid VO(SO₄) from the Materials Project"]}, "unpaired_electrons": {"+4": 0, "+3": 1, "0": 0}}, "ground_state": {"method": "r²SCAN+rVV10", "program": "our DFT code", "energy_above_hull_meV_per_atom": 21, "magnetic_order": "none"}, "notes_on_the_results": {"notes": ["Aligned by the mean electrostatic potential, HSE06's valence-band top lies 0.73 eV below r²SCAN+rVV10's, and its conduction-band bottom 0.56 eV above r²SCAN+rVV10's, whose gap is 1.81 eV with the supercell's settings. Unless it is said below, a deep level stays put while those edges move, so its depth changes by that edge's shift.", "At a charge of 0, it has 1 V at 1.97 Å, where O had 1 V at 1.57 Å. At a charge of +4, it has 2 O at 1.64 to 1.68 Å, where O had 1 V at 1.57 Å (of which 1 V is now 2.59 Å away), and lies 1.2 Å off the site, and one V atom has moved 0.9 Å away from the defect's site.", "At a charge of +2 it or the atoms near it can rearrange, but the best such structure that was found misses being stable by 0.44 eV where it comes nearest: it has 1 O at 1.71 Å, where O had 1 V at 1.57 Å (of which 1 V is now 2.17 Å away), and lies 0.5 Å off the site, and one V atom has moved 0.7 Å away from the defect's site.", "The following capture's numbers are only for information, and aren't settled, since the energy of one of its two charges isn't. At a charge of +4 the defect can capture an electron from the conduction-band bottom, which frees 1.60 eV. Its luminescence isn't settled, since with the atoms held the charge of +3 came out below its relaxed state, so these numbers are only for information. The relaxation is −0.26 eV within the cell, and −0.13 eV with the correction for its size, which would put the emission's peak at 1.73 eV. This capture is at the level (+4/+3), 1.51 eV above the valence-band top and 1.60 eV below the conduction-band bottom. That isn't among the levels above, since the state at a charge of +3 misses being stable by 0.28 eV where it comes nearest. In that state, with one unpaired electron and 66% of the atoms' spin on one S, it has 1 O at 1.65 Å, where O had 1 V at 1.57 Å (of which 1 V is now 2.41 Å away), and lies 0.6 Å off the site, and one V atom has moved 1.0 Å away from the defect's site.", "At a charge of +3 the search missed a lower structure, that of the next charge, so its energy and levels aren't settled.", "These numbers aren't settled, and are only for information. The charges that came out stable are +4 and 0. With the Fermi level at the valence-band top, the formation energy came out at −0.97 eV at a charge of +3. Counted from the valence-band top, the runs put the level (+4/0) at 1.23 eV.", "O₂ is taken as no richer than at 1000 K and 1 bar, and all else is at 0 K. With the Fermi level less than 0.62 eV above the valence-band top its energy is below zero, so it would form until it had pushed the Fermi level back.", "The size correction reaches 2.1 eV, so the energy at a charge of +4 is less sure. No charge more positive than +4 was calculated, though it may reach one, so a level may be missing, and the formation energy too high. An electron that might trap itself beside it wasn't sought. Only the nearest neighbours are listed, so longer bonds may be left out. In such a compound of V, HSE06's gap may be too wide as well as too narrow, and the levels' depths err with it. The edges' error also passes into the formation energies of charged states, and of those with a shallow or localised carrier.", "The remaining notes are on the crystal's structure and ground state.", "The crystal lies 21 meV per atom above another structure of this formula, one from the Materials Project in space group P4/n too but with its atoms arranged differently."]}, "run_times": {"this_property": ["Our DFT code, r²SCAN single point, 2 runs (14 atoms): 7 s (54 k-points) and 11 s (216 k-points) on 4 vCPUs (AMD EPYC).", "Our DFT code, r²SCAN single point with band energies, 3 runs (14 atoms): from 6 s (54 k-points, bands at 6 k-points) to 12 s (54 k-points, bands at 67 k-points) on 4 vCPUs (AMD EPYC), summing to 28 s.", "Our DFT code, HSE06 single point with band energies (14 atoms, 54 k-points, bands at 1 k-point): 34 s on 16 vCPUs (AMD EPYC).", "Our DFT code, r²SCAN DFPT Γ-point phonons, permittivity and Born charges with their ground state (14 atoms, 90 k-points, further k-points of its own for the field's response): 34 s on 16 vCPUs (AMD EPYC).", "pydefect, finite-size charge corrections, 29 runs: 2 to 3 s each on 4 vCPUs (Intel Xeon), summing to 66 s.", "Its runs, timed or not, include those on the perfect crystal, and any on an element, but not those behind its hull of competing phases."]}}